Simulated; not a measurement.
{"formula": "RbCaPuBr6", "space_group": "P-31c", "property": "refractive index and optical absorption", "method": {"name": "r²SCAN+rVV10 by independent particles, moved to HSE06's gap, without excitons, local fields, phonons or spin–orbit coupling", "program": "dft", "known_error": "We have no test on magnets, and in our tests on 54 other crystals with direct gaps over 1.2 eV, it missed the refractive index measured below the gap by 3% on average."}, "notes": ["Spin–orbit coupling, which is left out, splits a partly filled f shell, and may change the gap and this spectrum markedly.", "The onsets share the error of HSE06's gap. We have no test on such magnets, and in our tests on four magnetic dioxides of actinides HSE06 missed the measured gap by 0.3 eV on average.", "The remaining notes are on the crystal's structure and ground state.", "A partly filled 5f shell has several states in r²SCAN, and a calculation can end in one that is up to 0.1 eV per atom above the lowest, with another gap and another ranking of the magnetic orders.", "r²SCAN puts the filled 5f levels of plutonium too high and the empty ones too low, so the real gap may be much wider than r²SCAN's, as it was by 1.5 to 2 eV in our tests of three dioxides.", "With spin–orbit coupling a gap in r²SCAN+rVV10 is usually too narrow, so it needn't be nearer the real one than the gap without.", "r²SCAN+rVV10 can choose the wrong magnetic order, or give one to a crystal that really has none."], "caution": "Some of these results are doubtful; see the notes after them.", "values": {"refractive_index_at_long_wavelengths": 1.66, "electronic_permittivity": 2.75, "refractive_index_at_589_nm": 1.68, "refractive_index_at_589_nm_by_polarisation": {"across c": 1.69, "along c": 1.67}, "birefringence_at_long_wavelengths": 0.017, "birefringence_at_589_nm": 0.019, "abbe_number": 44, "onset_of_direct_absorption_at_1_per_μm_eV": 5.45, "onset_above_band_gap_eV": 1.96, "onset_of_direct_absorption_at_10_per_μm_eV": 6.1, "direct_absorption_at_589_nm_per_μm": 0, "efficiency_of_an_ideal_solar_cell_0.5_μm_thick_by_direct_absorption_percent": 0.1}, "structure": {"cell": {"a": 7.509, "c": 14.048}, "sites": [["Rb", "2b", 0, 0, 0], ["Ca", "2c", "1/3", "2/3", 0.25], ["Pu", "2d", "2/3", "1/3", 0.25], ["Br", "12i", 0.0006, 0.375, 0.6326]], "relaxed_in": "r²SCAN+rVV10", "starting_structure": "a calculated one from the Alexandria database"}, "ground_state": {"method": "r²SCAN+rVV10", "program": "dft", "energy_above_hull_meV_per_atom": 35, "magnetic_order": "ferromagnetic", "kind_of_order_is_decided_in_this_method": false}, "notes_on_the_results": {"notes": ["Every transition is moved up by 2.44 eV, which makes the least direct gap 3.53 eV, as in HSE06. The band gap in HSE06 is 3.50 eV, and without phonons nothing is absorbed between the two.", "The transition across r²SCAN+rVV10's least direct gap, at M, is forbidden or nearly so: its Kane energy 2|p|²/m is under 0.01 eV. No transition at that point up to 3.0 eV higher has a mean Kane energy of 1 eV.", "Direct absorption that is under 1 per μm, but can still matter in a thick piece, begins at the least direct gap of 3.53 eV.", "Some polarisation reaches 1 per μm at 3.80 eV, but from 3.87 to 5.43 eV none does, and only at 5.49 eV do they all. By axis, it is first reached at 3.81 eV across c and 5.46 eV along c. In between, the strongest absorption falls back to 0.00 per μm, at 4.65 eV.", "Up to 11 eV, the mean ε₂, smoothed by 0.1 eV, has peaks of 0.95 at 6.2 eV, 0.88 at 6.8 eV, 0.80 at 7.5 eV and 3.7 at 9.3 eV.", "The shift exceeds the gap that it corrects, so the strength of the absorption near the edge is uncertain. Where that absorption is strong, the index is uncertain too, even at long wavelengths. In a magnet one shift for all transitions is crude, and those within an ion's own shell, which colour many such crystals, are missing. Its magnetic order, with its orbitals, has less symmetry than the given structure, and so adds to any difference between polarisations. Domains, or warmth, would average that part out. With Pu, spin–orbit coupling could lower the edge by anything from almost nothing to about 1.2 eV, and no value from this spectrum is corrected for that. If p, d or f levels of Pu form a band edge, spin–orbit coupling mixes them, which can brighten a weak or forbidden transition, though not one that parity forbids, and can shrink the spread between polarisations. r²SCAN+rVV10 misplaces the f levels of Pu, so the transitions from or to them are unreliable.", "The order of its spins splits polarisations that the given structure makes alike, so the spread of the onsets is unsure, and the birefringence may owe something to that order.", "A weaker band lies below the main absorption, and the onset at 1 per μm may be either's.", "The remaining notes are on the crystal's structure and ground state.", "The ground state's moments on plutonium are the spins alone, without the orbital moments that spin–orbit coupling brings. The real moments on plutonium, and their order, may be quite different, or they may vanish.", "The magnetic order is undecided, since the lowest states are too close to rank with confidence.", "A distortion to a lower symmetry strains the crystal by up to 0.3% and shifts atoms by up to 0.03 Å, which is averaged out in the structure that is given."]}, "run_times": {"this_property": ["HSE06 single point with band energies, 2 runs (18 atoms, 12 k-points, bands at 3 k-points, spin-polarised): 4.3 to 7.5 min each on 32 vCPUs.", "PBEsol+U single point, 2 runs (18 atoms, 4 k-points, spin-polarised): 9 to 20 s each on 4 vCPUs (AMD EPYC).", "PBEsol+U search for the lowest filling of the orbitals (18 atoms, 4 k-points, spin-polarised, light settings): 67 s on 4 vCPUs (AMD EPYC).", "r²SCAN+rVV10 single point with independent-particle optics, 2 runs (18 atoms, 60 k-points, spin-polarised): 4.2 min (1 k-point for the optics, 66 empty bands) and 37 min (149 empty bands, k·p interpolation between the k-points) on 16 vCPUs (Intel Xeon).", "Together these used 17 vCPU-hours."]}}